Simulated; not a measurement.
{"formula": "LaTiSbO6", "space_group": "P-31c", "property": "electric field gradients and quadrupole couplings", "method": {"name": "r²SCAN", "program": "dft", "known_error": "In our tests on 74 crystals, 83 quadrupole couplings of various elements lay typically 10% from the measured ones, and within 25% four times in five, though small ones can be far off."}, "notes": ["The gradients are for atoms at rest. Vzz is the tensor's principal value of largest size. A coupling is the size of eQVzz/h, for the isotope's tabulated quadrupole moment Q (Stone, IAEA, INDC(NDS)-0833, 2021).", "Spin–orbit coupling is left out, which can move the gradients at and beside Sb. In our tests it moved some heavy elements' by next to nothing, and Bi's in Bi₂Se₃ by over half.", "The remaining notes are on the crystal's structure and ground state.", "In a wide-gap oxide of Ti, V, Nb, Ta, Mo or W, the gap in r²SCAN is typically 0 to 15% below the measured edge of absorption, by our tests."], "caution": "The crystal's structure or ground state is in some doubt; see the notes after the results.", "structure": {"cell": {"a": 5.226, "c": 10.372}, "sites": [["La", "2b", 0, 0, 0], ["Ti", "2c", "1/3", "2/3", 0.25], ["Sb", "2d", "2/3", "1/3", 0.25], ["O", "12i", 0.002, 0.3754, 0.1445]], "relaxed_in": "r²SCAN", "starting_structure": "a calculated one from the Alexandria database"}, "values": {"sites": {"La": {"Vzz_1e21_V_per_m2": -6.21, "asymmetry": 0.0, "isotope": "139La", "quadrupole_coupling_size_MHz": 31.0, "highest_NQR_line_MHz": 6.63}, "Ti": {"Vzz_1e21_V_per_m2": 1.19, "asymmetry": 0.0, "isotope": "49Ti", "quadrupole_coupling_size_MHz": 7.08, "highest_NQR_line_MHz": 1.52}, "Sb": {"Vzz_1e21_V_per_m2": 1.67, "asymmetry": 0.0, "Vzz_axis": "along c", "isotope": "121Sb", "quadrupole_coupling_size_MHz": 22.0, "highest_NQR_line_MHz": 6.59}, "O": {"Vzz_1e21_V_per_m2": 6.01, "asymmetry": 0.36, "isotope": "17O", "quadrupole_coupling_size_MHz": 3.72, "highest_NQR_line_MHz": 1.09}}}, "ground_state": {"method": "r²SCAN", "program": "dft", "energy_above_hull_meV_per_atom": 8, "magnetic_order": "none"}, "notes_on_the_results": {"notes": ["By Löwdin's projections, Sb's p orbital along the axis of Vzz holds 0.58 electrons, and the two across it 0.59 each on average. These counts move charge from anions to cations, so they compare only between sites with like neighbours, and to about 0.03 electron. In our tests an imbalance of under 0.2 electron followed the gradient poorly.", "The remaining notes are on the crystal's structure and ground state.", "The crystal lies 8 meV per atom above another structure of this formula, one built by analogy with a form of LaTiTaO₆, in space group Pna2_1."]}, "run_times": {"this_property": ["r²SCAN single point with electric field gradients (18 atoms, 196 k-points): 13 s on 4 vCPUs (AMD EPYC).", "r²SCAN single point (18 atoms, 196 k-points): 18 s on 4 vCPUs (AMD EPYC).", "Together these used 2.1 vCPU-minutes."]}}